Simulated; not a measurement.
{"formula": "PbS", "space_group": "P6_3/mmc", "property": "relaxed structure and formation energy", "method": {"name": "r²SCAN+rVV10", "program": "dft"}, "notes": ["A learned potential took the relaxation's first steps, and DFT finished it. No distortion of lower symmetry was looked for, except any that an order of spins or orbitals brings, so the crystal may be unstable against one.", "The values with spin–orbit coupling rest on a further run, with no atom moved. All the others leave it out. In our tests on four compounds of Pb, formation energies lay 0.12 eV per atom below measured enthalpies on average without the coupling, and 0.03 below with it.", "The hull is built from a list of measured and predicted phases of these elements, in the same method. Most of those were relaxed by a learned potential and then loosely by DFT, which in a few left the potential's cell as it was.", "Without spin–orbit coupling, which lowers free atoms of Tl, Pb, Bi and Po, the cohesive energy is too high.", "The formation energy is relative to fcc Pb and orthorhombic S₈.", "Without spin–orbit coupling, the gap in r²SCAN+rVV10 of a compound of Pb, Bi or Po can be far wider than the real one, as it is in PbTe and Bi₂Te₃.", "With spin–orbit coupling a gap in r²SCAN+rVV10 is usually too narrow, so it needn't be nearer the real one than the gap without."], "caution": "Some of these results are doubtful; see the notes after them.", "structure": {"cell": {"a": 4.973, "c": 5.954}, "sites": [["Pb", "2c", "1/3", "2/3", 0.25], ["S", "2d", "1/3", "2/3", 0.75]], "relaxed_in": "r²SCAN+rVV10", "before_relaxation": {"source": "a calculated one from the Alexandria database", "space_group": "P6_3/mmc", "cell": {"a": 5.024, "c": 6.006}, "sites": [["Pb", "2c", "1/3", "2/3", 0.25], ["S", "2d", "1/3", "2/3", 0.75]]}}, "values": {"formation_energy_eV_per_atom": -0.517, "energy_above_hull_meV_per_atom": 154, "cohesive_energy_eV_per_atom": 3.61, "band_gap_eV": 1.65, "gap_is_direct": false, "least_direct_gap_eV": 1.67, "density_g_per_cm3": 6.23, "volume_Å3_per_atom": 31.88, "magnetic_order": "none", "formation_energy_with_spin_orbit_eV_per_atom": -0.403, "band_gap_with_spin_orbit_eV": 0.92, "least_direct_gap_with_spin_orbit_eV": 0.92, "dimensions_of_bonding": 3, "is_polar": false, "nearest_neighbours_Å": {"Pb–S": 2.87}, "neighbours": {"Pb": "5 S (3 at 2.87 and 2 at 2.98 Å) [PbS₅ trigonal bipyramid]", "S": "5 Pb (3 at 2.87 and 2 at 2.98 Å)"}, "lowest_mixture_of_other_formulas": [{"formula": "PbS2", "space_group": "I4/mcm", "share_of_atoms": 0.75, "formation_energy_eV_per_atom": -0.421, "structure_is_from": "the Materials Project"}, {"formula": "Pb", "share_of_atoms": 0.25}], "energy_above_that_mixture_meV_per_atom": -201}, "measured": ["Measured on PbS (cubic, Fm-3m): band gap 0.41 eV (298 K).", "Measured on PbS (phase not stated): band gap 0.41 eV (direct, bulk).", "Measured on PbS (Fm-3m): cohesive energy 574.2 kJ/mol (298.15 K, atomisation enthalpy at 298 K).", "Measured on PbS (Fm-3m): cohesive energy 570 kJ/mol (heats of formation).", "Measured on PbS (NaCl type, Fm-3m): cohesive energy 135.9 kcal/mol, or 2.947 eV per atom.", "Measured on PbS (galena, Fm-3m): density 7.597 g/cm³ (298 K).", "Measured on PbS (galena, Fm-3m): density 7.58 g/cm³ (specific gravity).", "Measured on PbS (cubic, Fm-3m): density 7.61 g/cm³.", "Measured on PbS (Fm-3m): formation enthalpy -100.4 kJ/mol (298 K).", "Measured on PbS (rocksalt, Fm-3m): smallest direct gap 0.41 eV (300 K).", "Measured on PbS (rocksalt, Fm-3m): smallest direct gap 0.41 eV (300 K, direct).", "Measured on PbS (Fm-3m): volume 25.91 Å³/atom (150 K, diffraction).", "Measured on PbS (Fm-3m): volume 26.15 Å³/atom (diffraction).", "Measured on PbS (Fm-3m): volume 25.98 Å³/atom (200 K, diffraction)."], "notes_on_the_results": {"notes": ["In a separate calculation of its elastic constants at 0 K, a strain lowered the structure's energy, so it came out mechanically unstable. These values are for it undistorted.", "Through its 5 S, Pb shares edges with 6 Pb, and corners with 8 Pb (Pb–S–Pb 120 to 180°).", "The crystal lies 154 meV per atom above another structure of this formula, a measured one (COD 9013402) in space group Fm-3m. That structure has a formation energy of −0.671 eV per atom and 26.2 Å³ per atom, and is listed with 2 atoms in its primitive cell. On its own mesh of k-points, that structure's gap is 0.9 eV in r²SCAN+rVV10 (a full calculation, which looks between those k-points, may find it up to 1 eV narrower, or closed).", "No moments survive from a start with parallel spins.", "The band gap is indirect, from H to a point near k = (0.18, 0.16, 0.42). The least direct gap lies at H. Here k is in the reciprocal axes of the conventional cell."], "on_the_method": {"known_error": "On compounds with a large volume per atom in our tests, it missed measured formation enthalpies by 0.06 eV per atom and volumes by 1.7% on average. Its competing phases and elements may have used any of our builds. Put on one zero, their energies agreed within 0.13 meV per atom in nine of ten, but about one magnetic run in fifty ended in another state."}}, "run_times": {"relaxation_and_ground_state": ["The learned potential PET-MAD, first guess at the structure, which DFT may not use (4 atoms): 14 s on 4 vCPUs (AMD EPYC).", "r²SCAN+rVV10 single point, 2 runs (4 atoms): 4 s (4×4×4 k-mesh) and 7 s (100 k-points, spin-polarised) on 4 vCPUs (AMD EPYC).", "r²SCAN+rVV10 relaxation, 2 runs (4 atoms): 7 s (100 k-points, 5 steps) and 8 s (448 k-points, 4 steps) on 4 vCPUs (AMD EPYC).", "r²SCAN+rVV10 single point with band energies, 3 runs (4 atoms, 100 k-points): from 5 s (bands at 24 k-points) to 6 s (bands at 70 k-points) on 4 vCPUs (AMD EPYC), summing to 16 s.", "r²SCAN+rVV10+SOC single point with band energies (4 atoms, 4×4×4 k-mesh, bands at 11 k-points): 7 s on 4 vCPUs (AMD EPYC).", "r²SCAN+rVV10+SOC single point with band energies (4 atoms, 4×4×4 k-mesh, with a search for the band edges over many further k-points): 5 s on 16 vCPUs (AMD EPYC).", "Together these used 5.5 vCPU-minutes."]}}